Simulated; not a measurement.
{"formula": "RbMgInP2", "space_group": "C2/m", "property": "effective masses", "method": {"name": "r²SCAN+rVV10 without spin–orbit coupling or phonons, as the bare bands' conductivity masses, averaged over each edge's carriers at 300 K", "program": "The DFT code and BoltzTraP2 26.3.1", "known_error": "In our tests against HSE06 with spin–orbit coupling, r²SCAN's mean masses were 8% off for the electrons of 12 semiconductors and 13% off for the holes of nine, which were mostly too light."}, "notes": ["A carrier's mass is the harmonic mean over directions.", "The distance to the next band is the least at one k-point, among the states within 0.1 eV of the edge.", "Coordinates of k are in the reciprocal axes of the conventional cell.", "The remaining notes are on the crystal's structure and ground state.", "The gap in r²SCAN+rVV10 is typically 20 to 30% too narrow, by our tests."], "structure": {"cell": {"a": 13.639, "b": 4.283, "c": 9.779, "beta": 98.44}, "sites": [["Rb", "4i", 0.1535, 0, 0.1542], ["Mg", "4i", 0.1824, 0, 0.5669], ["In", "4i", 0.4503, 0, 0.3163], ["P", "4i", 0.1227, 0, 0.8044], ["P", "4i", 0.3706, 0, 0.5628]], "relaxed_in": "r²SCAN+rVV10", "starting_structure": "a calculated one from the Alexandria database"}, "values": {"electron_mass_mₑ": 0.22, "electron_masses_by_direction_mₑ": {"along b": 0.12, "at 13° from the normal to the ab plane": 0.35, "at 13° from a": 0.41}, "electron_density_of_states_mass_mₑ": 0.24, "effective_density_of_conduction_states_at_300_K_per_cm3": 3e+18, "conduction_bottom_at": "Γ", "distance_to_the_next_conduction_band_eV": 0.9, "hole_mass_mₑ": 1.1, "hole_masses_by_direction_mₑ": {"along b": 0.62, "at 7° from a": 1.1, "at 7° from the normal to the ab plane": 6.5}, "hole_density_of_states_mass_mₑ": 2.7, "effective_density_of_valence_states_at_300_K_per_cm3": 1.1e+20, "valence_top_at": "zone-boundary point k = (0, 0, 0.5)", "distance_to_the_next_valence_band_eV": 0.0}, "ground_state": {"method": "r²SCAN+rVV10", "program": "dft", "energy_above_hull_meV_per_atom": 15, "magnetic_order": "none"}, "run_times": {"this_property": ["r²SCAN+rVV10 single point with band energies, 6 runs (10 atoms, 36 k-points): from 5 s (bands at 58 k-points) to 14 s (bands at 259 k-points) on 16 vCPUs (Intel Xeon), summing to 60 s.", "BoltzTraP2, band interpolation and Boltzmann transport (10 atoms, 6 bands, 649 irreducible k-points): 26 s on 4 vCPUs (AMD EPYC).", "Together these used 18 vCPU-minutes."]}}